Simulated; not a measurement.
{"formula": "CdGa2SnAs4", "space_group": "I-42m", "property": "barrier to an ion's migration", "of": {"ion": "Cd", "charge": 2, "mechanism": "vacancy", "path": "the easiest that leads in all three directions"}, "method": {"name": "r²SCAN+rVV10 in a supercell, on paths from nudged elastic bands in the learned potential PET-MAD", "program": "The DFT code, with UPET 0.3.1 and ASE 3.30 for the paths", "known_error": "For doubly charged ions in crystals without moments we have compared only four barriers with measurements, which plain r²SCAN missed by 0.1 to 0.3 eV, three of them too low; the highest of those barriers is about 2.7 eV."}, "notes": ["The barrier is the least energy, above the lowest form of one isolated vacancy, at which the hops that were found join into one network in three directions. The energy to make the vacancy, its binding to other defects, and zero-point motion are left out.", "The potential's own figures and the size corrections come from structures that the learned potential PET-MAD relaxed and DFT didn't. The potential was trained on r²SCAN, and has no notion of charge.", "Each energy has its own size correction, for the strain between the defect and its periodic copies, which the potential finds in a cell of 320 atoms. By a sum over point charges, the charge's interaction with its copies makes the barrier too high by about 1.6 eV divided by the static permittivity, which wasn't calculated.", "The search follows a limited number of forms and hops, and can miss a lower path.", "Fixed settings of the search for hops, unless a run says otherwise: BFGS relaxes the defect's forms to 0.015 eV/Å or for 150 steps, whichever comes first. Each hop is first relaxed halfway along, in up to 5 of the roomiest ways past the atoms in between. Only hops that may bear on a barrier, and a few more, get a band, by one of those ways. Another way gets one only if its middle lies below that band's top, so a lower way can be missed. A band starts with 5 to 9 images between its ends, and has springs of 1 eV/Å² and the improved tangent. FIRE moves it to 0.3 eV/Å or for 25 steps, and then, with its top image climbing and looser limits for the others, to 0.04 eV/Å or for 80 steps. A band that passes a resting place is split there. A top image that hasn't settled is then moved on its own, by BFGS. A hop is given up if its ends relax to other places, if over 0.12 eV/Å is left on its top image, or if an atom jumps over 2.2 Å between images. In a larger cell BFGS relaxes each form and saddle to 0.01 eV/Å or for 110 steps, with a saddle kept from moving along its unstable mode, or along its band if none is found. It counts as lost there if its fastest atom's distance to one of its 4 nearest neighbours changes by over 0.3 Å. Any band still running 120 minutes into the search is stopped, and so is any relaxation at 180 minutes.", "Fixed settings of the denser bands in PET-MAD: up to 12 hops that still have no saddle, and may decide the easiest path or the barrier that was asked for, get such bands from two starts, and keep the lower. Those have 7 to 35 images between their ends, whatever number the run has set, and springs of 5 eV/Å². FIRE moves them whole for up to 250 steps, and only then do their top images climb, by BFGS. They are given up 220 minutes into the search, and in this potential the search's other two limits on time are 180 minutes longer than usual.", "Fixed settings of DFT's correction of a hop: it takes up to 10 quasi-Newton steps, which start from the potential's force constants and move no atom over 0.2 Å. They end once the next is predicted to change the energy by under 0.02 eV, or 0.06 after the last that is allowed, and that change is added. A saddle whose first forces reach 0.15 eV/Å (rms) is also tested by a step off it, if any step is left.", "The values leave out spin–orbit coupling.", "The remaining notes are on the crystal's structure and ground state.", "The ground state's two gaps alone don't show whether spin–orbit coupling has inverted the bands.", "With spin–orbit coupling a gap in r²SCAN+rVV10 is usually too narrow, unless the bands are inverted, so it needn't be nearer the real one than the gap without."], "caution": "Some of these results are doubtful; see the notes after them.", "values": {"barrier_in_all_three_directions_eV": 3.22, "hops_calculated_in_DFT": [{"between": "two Cd sites", "length_Å": 7.18, "direction": "along ⟨111⟩", "saddle_above_the_lowest_form_eV": 3.22}], "neighbours_of_the_moving_ion": {"at_the_limiting_saddle": "3 As at 2.54 to 2.70 Å and 2 Ga at 2.74 Å", "nearest_other_atom_there": "Sn at 3.02 Å", "nearest_As_there_had_they_not_moved": "2.13 to 2.69 Å", "nearest_As_when_it_is_on_its_lattice_site": "4 at 2.60 Å"}, "size_correction_in_the_barrier_eV": -0.14, "by_the_learned_potential_alone": {"barrier_in_all_three_directions_eV": 3.25, "energies_along_the_limiting_hop_without_size_correction_eV": [0.0, 0.64, 1.85, 2.67, 3.21, 3.39, 3.15, 2.43, 1.53, 0.5, 0.0], "limiting_hop_bows_by_Å": 1.4}}, "structure": {"cell": {"a": 5.852, "c": 11.732}, "sites": [["Cd", "2a", 0, 0, 0], ["Ga", "4d", 0, 0.5, 0.25], ["Sn", "2b", 0, 0, 0.5], ["As", "8i", 0.2502, 0.2502, 0.1346]], "relaxed_in": "r²SCAN+rVV10", "starting_structure": "a calculated one from the Alexandria database"}, "ground_state": {"method": "r²SCAN+rVV10", "program": "dft", "energy_above_hull_meV_per_atom": 24, "magnetic_order": "none"}, "notes_on_the_results": {"notes": ["The supercell has 64 atoms and repeats every 11.7 Å, with the crystal's lattice held. The vacancy is made by removing Cd²⁺, against a uniform background charge, so no polaron goes with it. The crystal's gap is too narrow to tell whether the vacancy keeps that charge, or passes some of it to the bands.", "For the vacancy, DFT's energy is that of a structure which the potential relaxed and DFT didn't, since DFT's forces on it were already small.", "On the potential's vacancy and saddle, r²SCAN+rVV10 found forces of 0.07 eV/Å (rms). Relaxing the saddle in r²SCAN+rVV10 moved atoms by up to 0.13 Å. That took 1 step for the saddle.", "Of 3 candidate hops, the potential has a finished band for each. With no correction for the cell's size, it has the limiting hop's top at 3.39 eV. The lowest hops that this calculation left to the potential are one of 5.85 Å along a, with its top at 3.02 eV; one of 8.28 Å along ⟨110⟩, at 3.46 eV by a path that bows 3.1 Å.", "The easiest path, which crosses the crystal in the ab plane, takes 2.74 eV, by a calculation that rests partly on structures which only the potential relaxed.", "The potential's own barrier is rough, as any over 3 eV is, since a potential learns few cells that are so squeezed.", "In the supercell the potential has 3.02 eV for the saddle that limits its own easiest path, and on the same structures, with no atom moved, a second potential, PET-OMat, has 2.67 eV.", "The remaining notes are on the crystal's structure and ground state.", "In r²SCAN+rVV10, a gap as narrow as this crystal's is often half the real one, or less."]}, "run_times": {"this_property": ["The learned potential PET-MAD, relaxations and nudged elastic bands for a vacancy's hops, then single points of the smaller cell in PET-OMat (63 atoms, at least 3 paths, minima and saddles relaxed again with 319 atoms): 7.6 min on 16 vCPUs (Intel Xeon).", "The learned potential PET-MAD, finite-difference Hessian to precondition DFT's steps, 2 runs (63 atoms): 56 to 63 s each on 4 vCPUs (AMD EPYC).", "r²SCAN+rVV10 single point (63 atoms, 4 k-points, charged cell): 79 s on 4 vCPUs (Intel Xeon).", "r²SCAN+rVV10 single point, 2 runs (63 atoms, 4 k-points, charged cell): 23 to 43 s each on 16 vCPUs.", "Together these used 2.5 vCPU-hours."]}}